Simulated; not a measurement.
{"formula": "Y2(CN2)3", "space_group": "C2/m", "property": "band gap", "method": {"name": "HSE06, without phonons or spin–orbit coupling, but for the values that name the coupling", "program": "dft", "known_error": "In our tests on 150 semiconductors to which it gave 1 to 4 eV, HSE06 missed the measured gap by 0.3 eV on average, and was up to about 1 eV too narrow in ionic ones."}, "notes": ["HSE06's band edges were sought on its k-mesh, at points where the ground state's bands lie at or near their edges, and where its own levels pointed to a narrower gap. So a place that symmetry doesn't fix is usually taken from those bands, and is only rough.", "Coordinates of k are in the reciprocal axes of the conventional cell."], "values": {"band_gap_eV": 3.57, "gap_type": "indirect", "valence_top_at": "zone-boundary point k = (1, 0, 0)", "conduction_bottom_at": "near k = (0.95, 0.45, 0)", "least_direct_gap_eV": 3.78, "least_direct_gap_at": "near k = (0.95, 0.4, 0)", "band_gap_with_spin_orbit_eV": 3.57}, "structure": {"cell": {"a": 14.299, "b": 3.779, "c": 5.219, "beta": 95.94}, "sites": [["Y", "4i", 0.1342, 0, 0.5704], ["C", "2a", 0, 0, 0], ["C", "4i", 0.3284, 0, 0.9057], ["N", "4i", 0.0119, 0, 0.2354], ["N", "4i", 0.31, 0, 0.6682], ["N", "4i", 0.3434, 0, 0.1376]], "relaxed_in": "r²SCAN", "starting_structure": "a calculated one from the Materials Cloud three-dimensional crystals database, as copied in the data set Massive Atomic Diversity"}, "ground_state": {"method": "r²SCAN", "program": "dft", "energy_above_hull_meV_per_atom": 0, "band_gap_eV": 2.78, "magnetic_order": "none"}, "notes_on_the_results": {"notes": ["Spin–orbit coupling doesn't change the gap in r²SCAN on this structure, and so is taken not to change HSE06's."]}, "run_times": {"this_property": ["HSE06 single point with band energies (11 atoms, 72 k-points, bands at 3 k-points): 27 s on 16 vCPUs (AMD EPYC).", "r²SCAN+SOC single point with band energies (11 atoms, 72 k-points, with a search for the band edges): 36 s on 16 vCPUs (AMD EPYC).", "Together these used 17 vCPU-minutes.", "Of these, the runs added for a study of the band edges with spin–orbit coupling used 9.6 vCPU-minutes."]}}